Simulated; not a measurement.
{"formula": "Rb3Pu3SnSe8", "space_group": "R-3m", "property": "Mössbauer parameters", "of": {"nucleus": "119Sn"}, "method": {"name": "r²SCAN+rVV10", "program": "dft", "known_error": "In our tests its isomer shifts missed 27 measured ones by 0.12 mm/s on average, and its splittings were typically a quarter off, and too large for tin(II)."}, "notes": ["The parameters are for atoms at rest. Velocities are for the γ ray of 23.87 keV. The splitting has the sign of eQVzz, for the excited level's tabulated quadrupole moment Q of −132 mb (Stone, IAEA, INDC(NDS)-0833, 2021).", "The hyperfine field rests on the calculated magnetic order, leaves out its orbital and dipolar parts, and isn't given as a value. At Sb in Pd₂MnSb it was 15% too large (Phys. Rev. C 13, OSTI 7362589).", "The isomer shift is against CaSnO₃ or SnO₂, from the density at the nucleus by a straight line that is fitted to the measured shifts of 27 sites. How well it ranks similar crystals hasn't been tested.", "Spin–orbit coupling is left out, which can move the gradients at and beside Pu and Sn. In our tests it moved some heavy elements' by next to nothing, and Bi's in Bi₂Se₃ by over half.", "The gradients are those of the magnetic state, whose order, uneven filling of the orbitals or slight distortion can give a site a gradient or an asymmetry that the structure's symmetry forbids.", "The remaining notes are on the crystal's structure and ground state.", "A partly filled 5f shell has several states in r²SCAN, and a calculation can end in one that is up to 0.1 eV per atom above the lowest, with another gap and another ranking of the magnetic orders.", "r²SCAN puts the filled 5f levels of plutonium too high and the empty ones too low, which can close a gap, and then makes its magnetic order unreliable.", "r²SCAN+rVV10 can give a metal moments that are too large, or that the real one lacks, and can choose the wrong order."], "caution": "The crystal's structure or ground state is in some doubt; see the notes after the results.", "structure": {"cell": {"a": 8.437, "c": 23.968}, "sites": [["Rb", "9d", 0.5, 0, 0.5], ["Pu", "9e", 0.5, 0, 0], ["Sn", "3a", 0, 0, 0], ["Se", "6c", 0, 0, 0.2668], ["Se", "18h", 0.1726, 0.8274, 0.6031]], "relaxed_in": "r²SCAN+rVV10", "starting_structure": "a calculated one from the Alexandria database"}, "values": {"sites": {"Sn": {"isomer_shift_mm_per_s": 2.06, "quadrupole_splitting_mm_per_s": 0.13, "Vzz_1e21_V_per_m2": -1.55, "asymmetry": 0, "Vzz_axis": "along c", "contact_hyperfine_field_T": null}}}, "ground_state": {"method": "r²SCAN+rVV10", "program": "dft", "energy_above_hull_meV_per_atom": 33, "magnetic_order": "ferromagnetic", "kind_of_order_is_decided_in_this_method": false}, "notes_on_the_results": {"notes": ["At Sn the calculation gives a contact hyperfine field of +51.5 T, counted as positive along the crystal's net spin moment.", "By Löwdin's projections, Sn's valence shell holds 1.41 s and 1.92 p electrons, of which the p orbital along the axis of Vzz holds 0.67 electrons, and the two across it 0.63 each on average. These counts move charge from anions to cations, so they compare only between sites with like neighbours, and to about 0.03 electron. In our tests an imbalance of under 0.2 electron followed the gradient poorly. In a few test crystals an s electron was worth about +3.6 mm/s of shift, and a p electron −0.4.", "The remaining notes are on the crystal's structure and ground state.", "The ground state's moments on plutonium are the spins alone, without the orbital moments that spin–orbit coupling brings. The real moments on plutonium, and their order, may be quite different, or they may vanish.", "The magnetic order is undecided, since the lowest states are too close to rank with confidence.", "Spin–orbit coupling takes the ground state's density of states at the Fermi level from 0.55 to 0.66 per eV per atom."]}, "run_times": {"this_property": ["r²SCAN+rVV10 single point with electric field gradients, 2 runs (15 atoms, spin-polarised): 2.0 min (432 k-points) and 2.2 min (6×6×6 k-mesh) on 16 vCPUs (Intel Xeon).", "r²SCAN+rVV10 single point (15 atoms, 6×6×6 k-mesh, spin-polarised): 83 s on 16 vCPUs (Intel Xeon).", "Together these used 89 vCPU-minutes."]}}